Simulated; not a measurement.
{"formula": "Nb2BN", "space_group": "Cmcm", "property": "electron–phonon coupling and superconductivity", "method": {"name": "Harmonic phonons and their coupling to the electrons by linear response in r²SCAN, without spin–orbit coupling, and then the isotropic Eliashberg equations, with an assumed μ* of 0.13, the conventional value (arXiv:cond-mat/9604124), which we take at the phonons' root mean square energy", "program": "dft", "known_error": "In our tests on 39 superconductors it gave 0.3 to 5.5 times the measured transition temperature, and typically 1.3 times, on 20 its λ was typically 1.5 times the value inferred from experiment, and a few metals that hardly superconduct, or don't, got transitions of up to 12 K."}, "notes": ["The mesh of phonons stands for a supercell 12 Å wide. The electrons' smearing of 0.4 eV, with which the phonons were calculated, can hide a weak charge-density wave. For the sums over the Fermi surface, the phonons and their coupling were interpolated onto a much denser mesh.", "Our own script gets the gap at 0 K, which is Δ and not 2Δ, from the isotropic transition by Mitrović's fit, the coherence length from that gap, and the penetration depth from λ and the plasma energy, as means over directions for a crystal without defects."], "caution": "Some of these results are doubtful; see the notes after them.", "values": {"electron_phonon_coupling_lambda": 0.58, "lambda_by_the_element_that_moves": {"Nb": 0.45, "B": 0.05, "N": 0.08}, "three_lowest_branches_share_of_lambda_percent": 42, "most_strongly_coupled_share_of_the_zone_that_gives_half_of_lambda_percent": 30, "superconducting_temperature_K": 3.4, "superconducting_temperature_at_other_mu_star_K": {"0.10": 5.2, "0.16": 2.1}, "superconducting_temperature_anisotropic_K": 11, "superconducting_temperature_by_mcmillans_formula_K": 4.0, "superconducting_temperature_by_allen_and_dynes_formula_K": 4.1, "superconducting_gap_meV": 0.52, "gap_spread_percent": 230, "london_penetration_depth_nm": 52, "coherence_length_nm": 150, "sommerfeld_coefficient_with_phonon_enhancement_mJ_per_K2_per_mol_of_formula_units": 4.2, "states_of_both_spins_at_fermi_level_per_eV_per_atom": 0.28, "plasma_energy_eV": 4.8, "root_mean_square_fermi_speed_1e6_m_per_s": 0.58, "coupling_weighted_logarithmic_mean_phonon_energy_meV": 25, "coupling_weighted_root_mean_square_phonon_energy_meV": 36, "lambda_times_mean_square_phonon_energy_meV2": 730, "phonon_energy_below_which_half_of_lambda_lies_meV": 23, "highest_phonon_energy_meV": 92}, "structure": {"cell": {"a": 3.166, "b": 17.91, "c": 3.115}, "sites": [["Nb", "4c", 0, 0.073, 0.25], ["Nb", "4c", 0, 0.3187, 0.25], ["B", "4c", 0, 0.4728, 0.25], ["N", "4c", 0, 0.1944, 0.25]], "relaxed_in": "r²SCAN", "starting_structure": "a calculated one from the Open Quantum Materials Database"}, "ground_state": {"method": "r²SCAN", "program": "dft", "energy_above_hull_meV_per_atom": 33, "magnetic_order": "none"}, "notes_on_the_results": {"notes": ["The anisotropic transition temperature is from equations that let the gap vary over the Fermi surface, and follow the density of states away from the Fermi level. At a quarter of that temperature, the middle 90% of the states at the Fermi level have gaps of 0.25 to 2.13 meV, a spread of 233% of their mean.", "With an eighth of the points on the mesh for the Fermi surface, λ comes out 1% lower, and the transition 0.1 K lower. The density of states on the mesh for the Fermi surface is 5% above the converged one, so λ is probably about as much too high. The figure that is given for the states at the Fermi level is the converged one, and not the mesh's. The phonons' own mesh wasn't refined. At q = (0, 1, 0), q = (0, 1, 0.5), q = (0.5, 0.5, 0) and q = (0.5, 0.5, 0.5) in the reciprocal axes of the cell that is given, where a distortion would double the primitive cell, the phonons are merely interpolated, so an instability there could be missed.", "The anisotropic transition temperature is over three times the isotropic one. It and the gaps' spread may rest on the coupling between a few states, which the mesh may not resolve."]}, "run_times": {"this_property": ["r²SCAN single point, 2 runs (8 atoms): 3 s (100 k-points) and 14 s (1,056 k-points) on 4 vCPUs.", "r²SCAN relaxation (8 atoms, 480 k-points, 4 steps): 23 s on 4 vCPUs (Intel Xeon Platinum 8223CL).", "r²SCAN DFPT electron–phonon coupling with its ground state, Boltzmann resistivity and Eliashberg equations (8 atoms, 540 k-points, 20-point q-mesh, 10,240-point fine k- and q-mesh): 11 min on 60 vCPUs (AMD EPYC).", "Together these used 11 vCPU-hours."]}}